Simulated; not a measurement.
{"formula": "V2MnPd6", "space_group": "C2/m", "property": "plasma frequency and Fermi velocity", "method": {"name": "r²SCAN", "program": "The DFT code and BoltzTraP2 26.3.1", "known_error": "In our tests on 28 metals, its plasma frequencies missed the measured ones by 13% in the median and were mostly too high, most of all in the magnets Fe and FeSn, at 1.7 and 2.6 times the measured."}, "notes": ["BoltzTraP2 interpolated the bands from 3588 irreducible k-points. The sums over the Fermi surface are at 300 K, without spin–orbit coupling. The plasma frequency is Drude's, unscreened. All electrons are taken to have one mean free path λ, which isn't calculated. Correlations that make electrons heavier are left out.", "These are the figures of the magnetic order that is given, and can change much with that order.", "The remaining notes are on the crystal's structure and ground state.", "r²SCAN can give a metal moments that are too large, or that the real one lacks, and can choose the wrong order."], "values": {"plasma_frequency_eV": 2.94, "rms_fermi_velocity_1e5_m_per_s": 2.3, "resistivity_times_mean_free_path_1e-16_ohm_m2": 16.3, "lowest_plasma_frequency_eV": 2.72, "highest_plasma_frequency_eV": 3.18, "resistivity_times_mean_free_path_along_best_axis_1e-16_ohm_m2": 14.6, "resistivity_times_mean_free_path_along_worst_axis_1e-16_ohm_m2": 18.3, "spin_polarisation_of_current_percent": 22}, "structure": {"cell": {"a": 8.623, "b": 3.932, "c": 8.177, "beta": 107.29}, "sites": [["V", "4i", 0.3252, 0, 0.7698], ["Mn", "2a", 0, 0, 0], ["Pd", "4i", 0.0013, 0, 0.3241], ["Pd", "4i", 0.3345, 0, 0.446], ["Pd", "4i", 0.3363, 0, 0.1043]], "relaxed_in": "r²SCAN", "starting_structure": "a calculated one from the Alexandria database"}, "ground_state": {"method": "r²SCAN", "program": "dft", "energy_above_hull_meV_per_atom": 68, "magnetic_order": "ferrimagnetic"}, "notes_on_the_results": {"notes": ["The plasma frequency is 3.18 eV at 7° from a, 2.91 along b and 2.72 at 7° from the normal to the ab plane, with a root mean square of 2.94.", "The resistivity times λ is 14.6 × 10⁻¹⁶ Ω m² along b, 16.3 at 11° from the normal to the bc plane and 18.3 at 11° from c, with a harmonic mean of 16.3.", "The mean plasma frequency is 2.30 eV for the spin of the positive moments and 1.84 eV for the spin of the negative moments, which add in squares. In these sums the two spins have 0.17 and 0.76 states per eV and atom, with root-mean-square velocities of 4.24 and 1.58 × 10⁵ m/s. With one relaxation time, the current's spin polarisation is 22%, in favour of the spin of the positive moments."]}, "run_times": {"this_property": ["r²SCAN single point with band energies, 16 runs (9 atoms, 675 k-points, spin-polarised): from 29 s (bands at 164 k-points) to 43 s (bands at 449 k-points) on 16 vCPUs (AMD EPYC), summing to 9.5 min.", "BoltzTraP2, band interpolation and Boltzmann transport, 3 runs (9 atoms): from 7 s (13 bands, 164 irreducible k-points) to 11 s (13 bands, 1,214 irreducible k-points) on 4 vCPUs (Intel Xeon), summing to 25 s.", "BoltzTraP2, band interpolation and Boltzmann transport (9 atoms, 15 bands, 3,588 irreducible k-points): 2.7 min on 32 vCPUs (AMD EPYC).", "Together these used 4.0 vCPU-hours."]}}